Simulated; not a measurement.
{"what": "the F 1s, Si 2p and O 1s XPS lines at a defect", "defect": "a dangling bond on Si, backed by two N and one O", "passivant": "F", "place": "4.1 Å into the amorphous Si₄O₅N₂ from interface 1, Si(001) under Si₄O₅N₂", "stack": "Si₄O₅N₂ on Si(001)", "series": ["XPS lines: one dangling bond's passivants (at H148, a dangling bond on Si, backed by two N and one O) in a stack of Si₄O₅N₂ on Si(001), by the passivant", "XPS lines: F on the dangling bonds in a stack of Si₄O₅N₂ on Si(001)"], "model": "The clean cell has 236 atoms and is 11.5 × 11.5 Å in the plane. It repeats 18 Å of Si and 11 Å of amorphous Si₄O₅N₂, with no vacuum. In the plane the Si has r²SCAN's lattice constant (a = 5.444 Å). The film is one small, fully bonded network of about 2.4 g/cm³, which stands in for the glass. The channel's atoms with one, two and three bonds to O or N number 4, 4 and 1 at interface 1, and 4, 5 and 3 at interface 2. The cell is one of 48 networks that were annealed by switching bonds under a model of springs, with six H atoms on chosen sorts of site. The learned potential PET-MAD relaxed the lowest, and r²SCAN chose among eight for a low energy, a clean gap, a small field in the channel and a usual density. The cell was aged until 47 anneals and pushes with PET-MAD proposed nothing that r²SCAN put 0.01 eV lower. r²SCAN then relaxed its atoms and its period. A real interface has many local structures, and this is only one.", "method": "XPS binding energies by ΔSCF in VASP 6.6.1, with plane waves to 420 eV and PAW potentials, in the screened hybrid HSE06, the meta-GGA r²SCAN and the GGA PBEsol, each self-consistent. A binding energy is the total energy with one core electron taken from one atom, less the ground state's, with the atoms held. The valence electrons relax about the hole. The hole is spherical and has no spin, and the other core electrons are frozen, so there are no multiplets, spin–orbit splittings, satellites or widths. The structures were relaxed beforehand in our DFT code's HSE06. The runs have the one k-point (¼, ¼, ¼). The electron leaves the cell, and the hole's periodic images are removed by this study's own solution of Komsa and Pasquarello's model, with the layers' calculated optical permittivities. That leaves a lone hole at its nearest interface, with the thick layer on each side going on for ever, and with any layer of under 8.5 Å between them as it is. No layer has free carriers. The defect has the lowest form that a search found near its site, from starts that were built by rule or proposed by learned potentials. It's named as it was built, and its bonds show what it became. Only a few of the added and near atoms have a hole. Most near ones were picked for a bond to an added atom or for the largest change of their potential in our DFT code, so they aren't typical. Each charge has the spin that a search for lower electronic states found in our DFT code, and keeps it with the hole. Of the charges that stayed at the defect, those given are up to three that HSE06 has lowest as the Fermi level crosses the gap of Si, with the one at its top, and the neutral one of a bare O vacancy. None under −4 was tried, and those over +4 only for some impurities and added protons. The defect's own images are removed by that model too, with static permittivities, and its cell is lined up with the clean stack at the far atoms. The PAW files are F, H, N, O and Si_GW. VASP's warning from BRMIX comes once, as a charged cell's run starts from neutral atoms' densities, and is harmless there. Where mixing didn't settle, a run went on by direct minimisation, and any error from FEXCP is that first try's.", "known_errors": "Against measurements, this study's HSE06 values (r²SCAN's at metals) were off on average by 0.32 eV (28.4%) in 55 shifts of atoms at interfaces or defects (with the right sign in 50 of the 51 of 0.3 eV or more), 0.33 eV (12.1%) in 16 shifts between layers (with the right sign in 16 of the 16 of 0.3 eV or more) and 0.42 eV (42% of a typical shift of 1 eV) in 38 lines counted from another element's or from a metal's Fermi level. Our marks are 25% with nine right signs in ten for each of the first two groups, and 0.5 eV for the third. By those, the first misses. Without GeO₂'s values, whose miss led us to change Ge's PAW file, the first group was 0.29 eV (26.6%) off, and the first misses. 49 more measured values have no calculated one. A measured peak's assignment to a bonding is itself often inferred, and some were measured on another shell, as Ga's and Ge's 3d. Of the shifts in the first two groups, Si's 36 were 0.20 eV (10.8%) off; O's 12 were 0.50 eV (32.1%) off. As a test of the frozen core, HSE06's shifts between gas molecules were set against all-electron ΔSCF in PySCF: F 1s was, on average over 9 shifts, 0.05 eV (3%) off, mostly too large; Si 2p was, on average over 5 shifts, 0.26 eV (12%) too large; O 1s was, on average over 15 shifts, 0.02 eV (1%) off. In r²SCAN, a cell of twice the area moved six shifts in three clean stacks by up to 0.04 eV (4% of a shift of 1 eV), and a 4 × 4 mesh of k-points by up to 0.01. A shift between two layers includes this model's interface dipole. Its error can only be judged from the band offsets, which have the functional's own error too. Over this study's defects the size checks average 0.02, 0.03 and 0.07 eV at charges 0, ±1 and ±2 (about 9, 3 and 6% of the initial-state changes), though far-reaching forms have none. At ±3 and ±4, where few have one, the correction for the defect's images averages 0.4 eV (25%). No higher charge has one, so those are the least sure. ", "conventions": "A shift is positive where the binding energy is higher, and counts from a layer's mean line in the clean stack: Si 2p from that of the Si and O 1s from that of the amorphous Si₄O₅N₂. A mean line is that of the layer's regular inner atoms, with their mean initial state and the mean screening of up to three of them. A shift's initial-state part is that of the core's Kohn–Sham level in the ground state, and its final-state part is the rest, which comes from how the hole is screened. Each binding energy is calculated as a difference from the same line in a gas, and put on an absolute scale by the measured F 1s at 694.23 eV in HF (as given in Huang, J. Chem. Theory Comput., 20, 7990, 2024), Si 2p at 107.3 eV in SiH₄ (as given in Ozaki, arXiv:1607.05544, 2016) and O 1s at 539.9 eV in H₂O (as given in Huang, J. Chem. Theory Comput., 20, 7990, 2024). A shift uses no measured value. The valence edge of Si is its bulk's, at the layer's middle in the clean stack, in each functional's own bands, and a crystal's includes spin–orbit coupling. Its distance from this cell's last filled level is our DFT code's, with r²SCAN's for PBEsol. A measurement from the Fermi level is higher by that level's height over the edge. An IAO charge is an atom's charge in our DFT code's intrinsic atomic orbitals, in HSE06, without the hole. Atoms keep their numbers in the clean stack. A depth counts from the plane that divides two layers, which an interface's own atoms can lie on either side of. Both interfaces are Si(001) under Si₄O₅N₂. Added atoms follow the last. A change is an atom's binding energy with the defect, less its own in the clean stack. Places in Å count from the defect's centre, with z across the layers.", "mean_lines_of_the_clean_stack": [{"line": "Si 2p", "layer": "Si", "inner_atoms": 81, "of_which_a_hole_counts_in_the_mean": 1, "shift_eV": "the zero", "Si 2p binding energy from the valence edge of Si, eV": {"HSE06": 99.16, "r²SCAN": 99.3, "PBEsol": 99.62}, "standard_deviation_of_their_initial_state_shifts_in_PBEsol_eV": 0.12, "slope_of_the_layer's_initial_state_shifts_along_z_in_PBEsol_eV_per_nm": 0.03, "part of the line that is screening by the other layers, in the continuum model, eV": 0.02}, {"line": "Si 2p", "layer": "amorphous Si₄O₅N₂", "inner_atoms": 14, "of_which_a_hole_counts_in_the_mean": 3, "shift_eV": {"HSE06": 3.64, "r²SCAN": 3.76, "PBEsol": 3.39}, "Si 2p binding energy from the valence edge of Si, eV": {"HSE06": 102.8, "r²SCAN": 103.06, "PBEsol": 103.01}, "standard_deviation_of_their_initial_state_shifts_in_PBEsol_eV": 0.24, "slope_of_the_layer's_initial_state_shifts_along_z_in_PBEsol_eV_per_nm": -0.26, "part of the line that is screening by the other layers, in the continuum model, eV": -0.2}, {"line": "O 1s", "layer": "amorphous Si₄O₅N₂", "inner_atoms": 17, "of_which_a_hole_counts_in_the_mean": 3, "shift_eV": "the zero", "O 1s binding energy from the valence edge of Si, eV": {"HSE06": 532.01, "r²SCAN": 532.35, "PBEsol": 532.5}, "standard_deviation_of_their_initial_state_shifts_in_PBEsol_eV": 0.14, "slope_of_the_layer's_initial_state_shifts_along_z_in_PBEsol_eV_per_nm": -0.26, "part of the line that is screening by the other layers, in the continuum model, eV": -0.19}], "the_same_atoms_in_the_clean_stack": [{"atom": "Si147", "place": "4.1 Å into the amorphous Si₄O₅N₂ from interface 1", "bonds_angstrom": {"H148": 1.465, "O186": 1.631, "N140": 1.717, "N132": 1.801}, "iao_charge": 1.41, "Si 2p shift, eV": {"HSE06": 2.88, "r²SCAN": 2.97, "PBEsol": 2.64}, "parts_of_PBEsol's_shift_eV": {"initial_state": 1.01, "final_state": 1.63}}, {"atom": "O186", "place": "5.2 Å into the amorphous Si₄O₅N₂ from interface 2", "bonds_angstrom": {"Si147": 1.631, "Si183": 1.659}, "bond_angles_degrees": [125], "iao_charge": -0.9, "O 1s shift, eV": {"HSE06": 0.24, "r²SCAN": 0.23, "PBEsol": 0.21}, "parts_of_PBEsol's_shift_eV": {"initial_state": 0.34, "final_state": -0.13}}], "with_the_defect": [{"charge": "0", "net_spin_moment_mu_B": 0, "Fermi levels at which our DFT code's HSE06 has it lowest of the charges that stayed at the defect, in eV over the valence edge of Si where that layer comes nearest, in a gap of 1.13 eV": [0.0, 1.13], "place": "4.1 Å into the amorphous Si₄O₅N₂ from interface 1", "new_bonds_angstrom": {"Si147–F237": 1.6}, "atoms_with_a_hole": [{"atom": "F237", "which": "added", "place": "4.1 Å into the amorphous Si₄O₅N₂ from interface 1", "bonds_angstrom": {"Si147": 1.597}, "iao_charge": -0.55, "F 1s binding energy from the valence edge of Si, eV": {"HSE06": 685.86, "r²SCAN": 686.25, "PBEsol": 686.3}}, {"atom": "Si147", "which": "bonded to the added F", "place": "4.1 Å into the amorphous Si₄O₅N₂ from interface 1", "bonds_angstrom": {"F237": 1.597, "O186": 1.616, "N140": 1.701, "N132": 1.775}, "iao_charge": 1.74, "Si 2p shift, eV": {"HSE06": 3.92, "r²SCAN": 4.0, "PBEsol": 3.59}, "parts_of_PBEsol's_shift_eV": {"initial_state": 1.79, "final_state": 1.8}, "change_eV": {"HSE06": 1.04, "r²SCAN": 1.03, "PBEsol": 0.95}, "parts_of_PBEsol's_change_eV": {"initial_state": 0.78, "final_state": 0.17}}, {"atom": "O186", "which": "1.9 Å from the defect's centre", "place": "5.2 Å into the amorphous Si₄O₅N₂ from interface 2", "bonds_angstrom": {"Si147": 1.616, "Si183": 1.668}, "bond_angles_degrees": [129], "iao_charge": -0.9, "O 1s shift, eV": {"HSE06": 0.56, "r²SCAN": 0.53, "PBEsol": 0.5}, "parts_of_PBEsol's_shift_eV": {"initial_state": 0.51, "final_state": -0.01}, "change_eV": {"HSE06": 0.32, "r²SCAN": 0.3, "PBEsol": 0.3}, "parts_of_PBEsol's_change_eV": {"initial_state": 0.17, "final_state": 0.13}}], "near_atoms_angstrom": {"Si147": [0.54, 0.59, 0.0], "F237": [-0.54, -0.59, 0.0], "O186": [0.57, 0.96, 1.58], "N132": [0.12, 1.47, -1.48], "N140": [2.0, 0.09, -0.71], "Si163": [1.18, 0.26, -2.28], "N139": [0.21, -1.15, -2.5], "O209": [-0.85, -1.14, 2.41], "Si183": [0.22, -0.03, 2.88], "N134": [-2.31, 0.44, -2.13], "Si180": [-1.44, 1.99, -2.03], "Si118": [-1.51, -1.1, -2.7], "Si155": [-2.35, -1.73, 2.12], "O212": [-2.82, -2.27, 0.63], "O215": [2.06, -2.89, -1.26], "Si167": [3.69, 0.13, -0.82], "Si160": [1.08, -2.66, -2.52], "N129": [-2.15, -2.61, -2.0], "Si171": [-3.44, -2.42, -0.87]}, "PBEsol's initial-state changes of the near atoms' lines, with no hole, eV": {"Si147 2p": 0.78, "O186 1s": 0.17, "N132 1s": 0.15, "N140 1s": 0.15, "Si163 2p": 0.12, "N139 1s": -0.04, "O209 1s": -0.14, "Si183 2p": 0.01, "N134 1s": -0.03, "Si180 2p": 0.04, "Si118 2p": 0.02, "Si155 2p": -0.03, "O212 1s": -0.08, "O215 1s": 0.01, "Si167 2p": 0.08, "Si160 2p": 0.01, "N129 1s": -0.01, "Si171 2p": -0.03}}], "agreement_of_the_functionals_on_the_changes": {"margin": 0.1, "all methods": {"on_each_atom's_sign": {"agree": 2, "disagree": 0}, "on_each_pair's_order": {"agree": 1, "disagree": 0}}, "r²SCAN against HSE06": {"on_each_atom's_sign": {"agree": 2, "disagree": 0}, "on_each_pair's_order": {"agree": 1, "disagree": 0}, "mean_difference": -0.015, "mean_absolute_difference_as_percent_of_the_mean_size": 2.2, "mean_absolute_difference_in_changes_between_atoms_as_percent_of_their_mean_size": 1.4}, "PBEsol against HSE06": {"on_each_atom's_sign": {"agree": 2, "disagree": 0}, "on_each_pair's_order": {"agree": 1, "disagree": 0}, "mean_difference": -0.055, "mean_absolute_difference_as_percent_of_the_mean_size": 8.1, "mean_absolute_difference_in_changes_between_atoms_as_percent_of_their_mean_size": 9.7}}, "median minutes for one hole on 32 CPUs, with each functional starting from the last one's orbitals": {"PBEsol": 3.5, "r²SCAN": 4.0, "HSE06": 16.7}, "run_times": ["single points of the ground state in VASP, in PBEsol, then r²SCAN, then HSE06, 2 runs (236 atoms): 1,782 to 1,875 s each on 32 vCPUs (AMD EPYC, Intel Xeon).", "single points with a core hole in VASP, in PBEsol, then r²SCAN, then HSE06, 12 runs (236 atoms): 923 to 1,903 s each on 32 vCPUs (AMD EPYC, Intel Xeon)."]}